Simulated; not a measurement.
{"formula": "FeRh3Ga2", "space_group": "P4/mmm", "property": "Bader charges", "method": {"name": "r²SCAN, with Bader's analysis of the density", "program": "our DFT code", "known_error": "In our tests on over 100 crystals, our DFT code's and VASP's mean charges of an element differed by 0.01 e in the median, and by about 0.3 e at most, in perchlorates, where our DFT code's match a calculation with all the electrons."}, "notes": ["A Bader charge is not an oxidation state: in a salt it's usually smaller, and in an alloy it also counts how the atoms share the space.", "Our own script averages the atoms' charges, and gives any maximum of the density on a bond between two like atoms of a non-metal or metalloid to those atoms.", "Electrons between the atoms, as in an electride, count as an atom's unless the density has a maximum there.", "The remaining notes are on the crystal's structure and ground state.", "r²SCAN puts the magnetic metals Cr, Fe and Co too low in energy beside many of their compounds, so one that has been made can seem unstable, most of all where that element is among its competing phases.", "r²SCAN can give a metal moments that are too large, or that the real one lacks, and can choose the wrong order."], "caution": "The crystal's structure or ground state is in some doubt; see the notes after the results.", "values": {"mean_charges_e": {"Fe": 0.72, "Rh": -0.67, "Ga": 0.65}, "mean_basin_volumes_Å3": {"Fe": 10.2, "Rh": 16.3, "Ga": 10.8}}, "structure": {"cell": {"a": 2.999, "c": 8.977}, "sites": [["Fe", "1a", 0, 0, 0], ["Rh", "1d", 0.5, 0.5, 0.5], ["Rh", "2h", 0.5, 0.5, 0.1681], ["Ga", "2g", 0, 0, 0.3312]], "relaxed_in": "r²SCAN", "starting_structure": "a calculated one from the Alexandria database"}, "ground_state": {"method": "r²SCAN", "program": "our DFT code", "energy_above_hull_meV_per_atom": 27, "magnetic_order": "ferromagnetic"}, "notes_on_the_results": {"notes": ["The remaining notes are on the crystal's structure and ground state.", "Another structure of this formula, one built by analogy with a form of TmRh₃Ga₂, in space group P-3m1, lies 26 meV per atom below the crystal."]}, "run_times": {"this_property": ["Our DFT code, r²SCAN single point with Bader charges (6 atoms, 1,152 k-points, spin-polarised): 55 s on 4 vCPUs (AMD EPYC)."]}}